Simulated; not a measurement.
{"formula": "ScZr2Ga", "space_group": "P4/mmm", "property": "relaxed structure and formation energy", "method": {"name": "r²SCAN", "program": "dft", "known_error": "On alloys and other crystals with few anions or none in our tests, it missed measured formation enthalpies by 0.05 eV per atom and volumes by 1.5% on average. Its competing phases and elements may have used any of our builds. Put on one zero, their energies agreed within 0.13 meV per atom in nine of ten, but about one magnetic run in fifty ended in another state."}, "notes": ["A learned potential took the relaxation's first steps, and DFT finished it. No distortion of lower symmetry was looked for, except any that an order of spins or orbitals brings, so the crystal may be unstable against one.", "The hull is built from a list of measured and predicted phases of these elements, in the same method. Most of those were relaxed by a learned potential and then loosely by DFT, which in a few left the potential's cell as it was.", "In our tests the cohesive energies of 22 transition metals missed by 0.4 eV per atom on average, and a compound carries its elements' errors in proportion.", "The states at the Fermi level are averaged over about 0.1 eV.", "The formation energy is relative to hcp Sc (ferromagnetic in r²SCAN, unlike the real metal; the moments lower that metal by about 40 meV per Sc atom), ω-Zr (lower in r²SCAN than its usual form) and α-Ga.", "Our list of phases has no other structure of this formula, so none was compared."], "caution": "Some of these results are doubtful; see the notes after them.", "structure": {"cell": {"a": 4.332, "c": 4.361}, "sites": [["Sc", "1a", 0, 0, 0], ["Zr", "2e", 0, 0.5, 0.5], ["Ga", "1c", 0.5, 0.5, 0]], "relaxed_in": "r²SCAN", "before_relaxation": {"source": "a calculated one from the Alexandria database", "space_group": "P4/mmm", "cell": {"a": 4.354, "c": 4.352}, "sites": [["Sc", "1a", 0, 0, 0], ["Zr", "2e", 0, 0.5, 0.5], ["Ga", "1c", 0.5, 0.5, 0]]}}, "values": {"formation_energy_eV_per_atom": -0.324, "energy_above_hull_meV_per_atom": 83, "cohesive_energy_eV_per_atom": 4.89, "band_gap_eV": 0.0, "states_at_fermi_level_per_eV_per_atom": 0.97, "unenhanced_sommerfeld_coefficient_mJ_per_K2_per_mol_of_atoms": 2.29, "density_g_per_cm3": 6.03, "volume_Å3_per_atom": 20.46, "magnetic_order": "antiferromagnetic", "kind_of_order_is_decided_in_this_method": false, "net_moment_μB_per_formula_unit": 0.0, "dimensions_of_bonding": 3, "is_polar": false, "nearest_neighbours_Å": {"Sc–Ga": 3.06, "Zr–Zr": 3.06}, "neighbours": {"Sc": "4 Ga at 3.06 Å and 8 Zr at 3.07 Å [cuboctahedron]", "Zr": "4 Zr at 3.06 Å, 4 Sc at 3.07 Å and 4 Ga at 3.07 Å [cuboctahedron]", "Ga": "4 Sc at 3.06 Å and 8 Zr at 3.07 Å [cuboctahedron]"}, "lowest_mixture_of_other_formulas": [{"formula": "Zr2Ga", "space_group": "I4/mcm", "share_of_atoms": 0.417, "formation_energy_eV_per_atom": -0.53, "structure_is_from": "the Materials Project"}, {"formula": "Sc2Ga", "space_group": "P6_3/mmc", "share_of_atoms": 0.333, "formation_energy_eV_per_atom": -0.543, "structure_is_by_analogy": true}, {"formula": "ScZr8", "space_group": "P6/mmm", "share_of_atoms": 0.25, "formation_energy_eV_per_atom": -0.02, "structure_is_by_analogy": true}], "energy_above_that_mixture_meV_per_atom": 83}, "notes_on_the_results": {"notes": ["The magnetic order is undecided, since the lowest states are too close to rank with confidence. DFT often gives a metal weak moments that the real one lacks, so this one's may not be real."]}, "run_times": {"relaxation_and_ground_state": ["The learned potential PET-MAD, first guess at the structure, which DFT may not use (4 atoms): 8 s on 4 vCPUs (AMD EPYC).", "r²SCAN single point, 11 runs: from 5 s (4 atoms, 392 k-points, light settings) to 37 s (8 atoms, 192 k-points, spin-polarised, light settings) on 4 vCPUs (AMD EPYC), summing to 2.2 min.", "r²SCAN single point (8 atoms, 1,280 k-points, spin-polarised): 24 s on 16 vCPUs (AMD EPYC).", "r²SCAN relaxation (4 atoms, 432 k-points, 5 steps): 12 s on 4 vCPUs (AMD EPYC).", "r²SCAN relaxation, 2 runs (4 atoms, 4 steps): 12 s (2,592 k-points) and 12 s (2,560 k-points) on 16 vCPUs (AMD EPYC).", "r²SCAN single point with band energies (8 atoms, 1,280 k-points, bands at 144 k-points, spin-polarised): 28 s on 16 vCPUs (AMD EPYC).", "Together these used 31 vCPU-minutes."]}}